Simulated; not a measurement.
{"material": "an amorphous solid of 7.7% H, 50.2% N, 42.1% Si by atoms, at 2.9 g/cm³", "nominal_atomic_percent": {"H": 7.7, "N": 50.2, "Si": 42.1}, "how_its_cells_were_made": "Learned potentials (NEPs) cooled 6 melts of about 106 atoms (starting temperature 4000 K) at 8.8 to 560 K/ps, at the stated density. Of several coolings of each, the amorphous one of lowest energy was annealed by the learned potential PET-MAD. The amorphous ones were 6 from NEP89. VASP, in r²SCAN+rVV10 without spin, then relaxed each glass's atoms at 0 K. Springs hindered gas molecules from forming while it was hot. The density is an input. So fast a quench leaves far more dangling bonds than a real film has, and the composition may really crystallise or unmix.", "cell": "Number 1 of 6. One cell's values scatter about the glass's.", "atoms_in_the_cell": {"H": 8, "N": 54, "Si": 45}, "structure": {"method": "A learned potential's quench, last relaxed in r²SCAN+rVV10 by our DFT code.", "cubic_cell_side_angstrom": 10.511, "positions_angstrom": {"H": [[5.83, 8.48, 7.13], [1.8, 6.01, 3.33], [10.44, 0.67, 0.68], [2.99, 10.11, 7.47], [5.24, 6.13, 8.3], [5.34, 3.87, 5.58], [2.94, 6.84, 2.52], [4.15, 0.49, 6.16]], "N": [[4.12, 3.51, 2.09], [4.23, 3.44, 9.95], [2.65, 2.53, 5.96], [10.0, 0.36, 3.52], [2.84, 4.55, 7.87], [1.61, 2.48, 10.03], [0.9, 4.84, 9.66], [3.17, 5.52, 0.1], [5.84, 9.82, 9.09], [1.13, 9.08, 2.5], [1.0, 2.89, 4.01], [7.21, 5.94, 3.08], [6.79, 8.76, 1.35], [0.9, 7.05, 0.62], [7.52, 1.22, 4.43], [9.2, 2.72, 0.0], [3.57, 0.68, 9.5], [0.22, 8.73, 5.28], [2.61, 0.87, 1.7], [7.73, 7.8, 9.09], [8.39, 6.41, 0.82], [5.17, 0.62, 1.08], [6.71, 3.88, 1.06], [7.95, 1.04, 1.54], [8.42, 0.17, 9.35], [2.5, 5.92, 2.58], [5.57, 6.06, 0.91], [4.1, 8.44, 0.26], [9.05, 7.96, 3.15], [4.87, 7.02, 8.7], [9.48, 8.93, 0.52], [7.36, 0.07, 6.84], [0.63, 4.23, 1.5], [5.71, 9.52, 4.86], [3.22, 4.88, 4.81], [1.93, 7.23, 8.7], [5.49, 6.46, 5.43], [9.96, 1.53, 5.94], [10.25, 5.36, 3.86], [4.88, 7.61, 2.96], [1.43, 9.74, 10.13], [2.02, 0.22, 4.59], [3.16, 8.09, 5.1], [4.52, 1.35, 3.77], [6.19, 2.05, 8.65], [6.72, 5.16, 7.62], [8.07, 2.74, 6.93], [10.15, 8.79, 8.08], [8.38, 5.61, 5.36], [8.99, 3.0, 2.75], [8.01, 7.88, 6.28], [2.09, 9.68, 7.24], [5.27, 3.24, 6.37], [0.17, 6.36, 6.75]], "Si": [[4.85, 4.42, 0.68], [9.85, 3.04, 7.11], [3.88, 4.78, 3.24], [6.05, 0.45, 3.97], [0.68, 8.71, 0.87], [1.3, 8.96, 8.55], [1.89, 5.91, 7.16], [7.08, 6.13, 6.32], [0.49, 1.32, 4.61], [4.61, 10.1, 10.27], [1.63, 5.58, 1.06], [8.06, 2.93, 1.27], [6.64, 3.46, 7.46], [9.79, 7.9, 6.59], [6.96, 0.53, 8.47], [6.55, 10.44, 1.81], [8.68, 1.37, 3.17], [5.63, 6.21, 3.71], [9.12, 0.99, 0.13], [10.27, 9.11, 3.63], [3.43, 1.28, 5.15], [8.4, 8.0, 1.5], [3.72, 3.2, 7.13], [4.49, 2.1, 8.96], [3.47, 7.05, 9.72], [2.59, 4.08, 9.52], [0.26, 3.46, 10.47], [4.11, 1.73, 2.09], [1.78, 3.91, 5.29], [7.1, 5.51, 1.43], [10.47, 3.88, 3.03], [8.48, 6.12, 9.52], [5.31, 7.73, 1.32], [2.14, 0.89, 10.45], [6.84, 9.12, 6.13], [8.75, 6.27, 3.83], [3.64, 6.43, 5.68], [6.13, 8.18, 8.72], [4.29, 8.81, 4.0], [0.33, 6.46, 9.54], [10.03, 5.01, 5.72], [2.49, 10.09, 2.88], [1.87, 9.18, 5.62], [8.23, 1.34, 6.01], [8.95, 9.01, 9.34]]}}, "density": {"method": "It's an input.", "g_per_cm3": 2.9}, "pressure": {"method": "The static pressure at that density, in r²SCAN+rVV10 by our DFT code.", "known_error": "It was within 1.5 GPa of VASP's in 19 films. It depends on the quench, and isn't a prediction of a deposited film's stress.", "gpa": -2.5}, "thermal_conductivity": {"method": "Calculated by the harmonic theory of Allen and Feldman, in r²SCAN+rVV10 without spin, by our plane-wave PAW DFT code. That relaxed the cell's atoms again at its volume, to 0.003 eV/Å, and found its force constants by perturbation theory, at 500 eV and the k-point (¼, ¼, ¼). They were interpolated to 4×4×4 wavevectors, with the long-ranged forces of the Born charges. A mode's diffusivity sums its couplings to the others by the heat flux, and we gave that sum's delta function a Gaussian's standard deviation of 1.7 meV, which is four spacings of the lower half of the modes. The modes have Bose–Einstein statistics, and the structure is frozen at every temperature. Anharmonicity, the long free paths of sound waves, any electrons' heat and a film's interfaces are left out.", "known_error": "It failed its check, and can read far too low. For 17 films of silicon nitride, silicon and carbon at room temperature, it gave a median 0.7 of the measured value, and 0.4 to 1.0 for eight in ten. It told them apart no better than one constant does. Hydrogenated silicon came out at a third of the measured value, and a bulk diamond-like carbon at under a tenth. Three carbon films read 0.8 to 1.5 at room temperature, and 0.4 to 0.9 at 100 K.", "cautions": ["Some of these results are doubtful; see the notes after them."], "at_300_k_w_per_m_k": 1.24, "along_x_y_and_z_at_300_k_w_per_m_k": [1.31, 1.25, 1.14], "by_temperature_w_per_m_k": {"100 K": 0.465, "150 K": 0.745, "200 K": 0.959, "250 K": 1.12, "300 K": 1.24, "400 K": 1.39, "500 K": 1.49, "600 K": 1.55}, "notes_on_the_results": {"cautions": ["In this cell, halving or doubling the Gaussian changes the value at 100 K by 18%."]}}, "dielectric_response": {"method": "Perturbation theory in r²SCAN+rVV10 by our DFT code, on a shifted 2×2×2 mesh, with the ions' part from the harmonic modes at Γ. One soft mode can dominate that part in a cell.", "known_error": "These weren't checked against measurements, and defect levels in a quenched cell's gap can inflate them. In 16 cells the electronic constant was a median 7% above that of a method in VASP, and the static one 11%.", "electronic_dielectric_constant": 4.96, "static_dielectric_constant": 11.1, "mean_born_charges_e": {"H": 0.06, "N": -2.58, "Si": 3.08}}, "run_times": ["r²SCAN+rVV10 relaxation, perturbation theory with a field and Allen–Feldman sums in our DFT code (107 atoms): 684 s on 16 vCPUs (AMD EPYC)."]}